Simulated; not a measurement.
{"formula": "Ca4RuN4", "space_group": "P-1", "property": "magnetic ground state among collinear orders", "method": {"name": "r²SCAN", "program": "dft", "known_error": "On insulators without a U in our tests, it told rightly whether a magnet has a net moment or is an antiferromagnet in 124 of 135, missed measured ordered moments by 0.4 μB on average, and gave an order to 9 of 22 that really have none. Its competing phases and elements may have used any of our builds. Put on one zero, their energies agreed within 0.13 meV per atom in nine of ten, but about one magnetic run in fifty ended in another state."}, "caution": "Some of these results are doubtful; see the notes after them.", "values": {"magnetic_order": "none", "kind_of_order_is_decided_in_this_method": true, "net_moment_μB_per_formula_unit": 0.0}, "structure": {"cell": {"a": 6.022, "b": 6.035, "c": 8.573, "alpha": 87.48, "beta": 70.16, "gamma": 69.34}, "sites": [["Ca", "2i", 0.0612, 0.2338, 0.4317], ["Ca", "2i", 0.1908, 0.2265, 0.0192], ["Ca", "2i", 0.2689, 0.7166, 0.1533], ["Ca", "2i", 0.4289, 0.2926, 0.6209], ["Ru", "2i", 0.382, 0.8003, 0.7564], ["N", "2i", 0.1708, -0.0002, 0.6614], ["N", "2i", 0.2695, 0.554, 0.8907], ["N", "2i", 0.3008, 0.4828, 0.3829], ["N", "2i", 0.4206, 0.0232, 0.2018]], "relaxed_in": "r²SCAN", "starting_structure": "a calculated one from the Materials Project"}, "ground_state": {"method": "r²SCAN", "program": "dft", "energy_above_hull_meV_per_atom": 95}, "notes_on_the_results": {"notes": ["No lower state came from starting with parallel or opposed spins.", "In r²SCAN, a gap as narrow as this crystal's is often half the real one, or less."]}}